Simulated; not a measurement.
{"material": "TaRh₃ on InP(110)", "family": "metallic compounds on III–V and II–VI semiconductors", "design": {"semiconductor": "InP", "face": "(110)", "contact": "TaRh3"}, "name": "TaRh₃ on InP(110)", "semiconductor": "InP", "semiconductor_face": "(110)", "contact": "TaRh3", "contact_structure": "relaxed from COD 1537859", "contact_space_group": "Pm-3m", "spin": "none, so any magnetic order is left out", "terminating_element": null, "segregated_element": null, "method": "Periodic cells of alternating semiconductor and contact, each with two interfaces and its own orientation of the contact, which takes the strain. The learned potential PET-MAD chose each cell's endings and arrangement. Our DFT code then relaxed all but the semiconductor's middle in r²SCAN (PAW, 480 eV). A barrier joins r²SCAN's Fermi level to the bulk's HSE06 band edges through the electrostatic potential in that middle, with spin–orbit coupling in the valence edge. It and the interface energy are means of the cell's two interfaces. The interface energy is against the bulk semiconductor and the strained contact, whose strain energy is the learned potential's, at the chemical potentials given, which are in the middle of any range that is left free, and against the pure element for any added atoms. That with no reservoir has each cell at the potentials that favour it least, of those that the two crystals allow. A relaxation has settled once its forces are under 0.12 eV/Å and the next step promises under 0.03 eV, or once they are under 0.35 eV/Å and two steps have gained under 0.03 eV.", "check_against_measurements": {"summary": "This method failed its comparison with measurements on such contacts. Against 47 published barriers of cleanly laid contacts on III–V crystals, nearly all pure metals and two on an antimony-covered face, it was 0.30 eV off (root mean square), and 0.19 eV too low on average. The difference between two contacts on one crystal was 0.22 eV off, which is worse than the 0.17 eV of predicting none, though the difference between two semiconductors under one metal did beat that. These compounds, the ordered alloys and interface energies are unchecked. So these values are this method's, and aren't known to be a real contact's.", "properties": {}}, "notes": ["with one cell, the barrier is that of the arrangement found, and another search could give a different one", "every interface is clean and at 0 K; the search lets the outer 3 to 4 Å of each crystal mix, which for a reactive metal can take up most or all of the contact, as that may be only 11 Å thick", "the search is short and can miss the lowest arrangement, and the barriers have no image lowering or band bending", "the k-mesh is shifted to leave out the zone's centre, so states at a band's very edge aren't sampled; a negative barrier means that the Fermi level lies in the band, and its size is rough", "VASP supplied the band edges' small steps from the k-mesh to the true extrema, and the spin–orbit shift"], "electron_barrier_eV": 0.5, "hole_barrier_eV": 0.83, "hse06_band_gap_eV": 1.34, "interface_energy_J_per_m2": 0.53, "interface_energy_with_no_reservoir_J_per_m2": 0.77, "values_are": "means over the cells", "cells_without_a_result": 0, "barrier_standard_error_eV": 0.14, "barrier_standard_error_is": "from the 0.14 eV by which such a contact's cells usually scatter", "chemical_potentials_against_the_elements_eV": {"In": -0.38, "P": -0.38, "Ta": -1.3, "Rh": -0.43}, "cells": [{"contact_face": "(210)", "contact_strains_percent": [1.9, -3.4], "area_angstrom2": 98.6, "formula": "In53P54Rh69Ta21", "electron_barrier_eV": 0.5, "hole_barrier_eV": 0.83, "interface_energy_J_per_m2": 0.53, "rough_electron_barriers_at_the_semiconductors_upper_and_lower_faces_from_the_field_in_its_middle_eV": [0.57, 0.44], "k_mesh": [4, 2, 1], "largest_force_eV_per_angstrom": 0.072, "relaxation_settled": true, "thickest_mixed_layer_angstrom": 1.2, "contact_atoms": 90, "contact_atoms_over_3.6_angstrom_from_the_semiconductors": 50, "structure_from_the_learned_potential": {"lattice_angstrom": [[8.349, 0.0, 0.0], [0.0, 11.807, 0.0], [2.246, -1.564, 40.25]], "species": ["Ta", "Ta", "Ta", "Rh", "Rh", "Rh", "Rh", "Rh", "Rh", "Rh", "Rh", "Rh", "Ta", "Ta", "Ta", "Rh", "Rh", "Rh", "Rh", "Rh", "Rh", "Rh", "P", "P", "P", "P", "Rh", "Rh", "In", "P", "P", "In", "In", "In", "In", "In", "P", "P", "P", "In", "In", "P", "P", "P", "In", "In", "P", "P", "In", "In", "In", "In", "In", "In", "P", "P", "P", "P", "In", "In", "In", "In", "P", "P", "P", "P", "In", "In", "In", "In", "P", "P", "P", "P", "In", "In", "In", "In", "P", "P", "P", "P", "In", "In", "In", "In", "P", "P", "P", "P", "In", "In", "In", "In", "P", "P", "P", "P", "P", "P", "In", "In", "P", "P", "In", "In", "In", "In", "P", "P", "In", "P", "In", "P", "P", "P", "In", "In", "P", "P", "In", "In", "In", "In", "P", "In", "P", "In", "In", "Rh", "Rh", "P", "Rh", "Rh", "Rh", "Rh", "P", "Rh", "Rh", "Rh", "Ta", "Ta", "Ta", "Rh", "Rh", "Rh", "Rh", "Rh", "Rh", "Ta", "Rh", "Rh", "Rh", "Ta", "Ta", "Rh", "Rh", "Rh", "Rh", "Rh", "Rh", "Rh", "Rh", "Rh", "Ta", "Ta", "Ta", "Rh", "Rh", "Rh", "Rh", "Rh", "Rh", "Rh", "Rh", "Rh", "Ta", "Ta", "Ta", "Rh", "Rh", "Rh", "Rh", "Rh", "Rh", "Rh", "Rh", "Rh", "Ta", "Ta", "Ta", "Rh", "Rh", "Rh", "Rh", "Rh", "Rh"], "cartesian_positions_angstrom": [[7.078, 2.034, -15.591], [7.102, 6.019, -15.597], [7.043, 9.905, -15.579], [2.92, 3.993, -15.622], [2.9, 0.096, -15.619], [2.882, 7.954, -15.511], [1.178, 9.996, -14.834], [5.462, 7.936, -14.775], [5.448, 4.014, -14.796], [1.289, 2.049, -14.736], [1.242, 5.953, -14.659], [5.403, 0.09, -14.705], [3.733, 5.936, -14.066], [3.716, 9.986, -13.994], [3.804, 1.946, -13.908], [7.891, 0.154, -13.868], [7.938, 3.976, -13.795], [8.109, 8.02, -13.54], [2.101, 0.028, -12.974], [2.374, 3.961, -12.972], [6.128, 9.907, -12.975], [6.158, 5.993, -12.936], [0.101, 2.111, -12.686], [1.337, 9.626, -12.604], [4.988, 3.948, -12.554], [4.72, 7.974, -12.542], [6.165, 1.963, -12.37], [2.464, 7.682, -12.305], [0.393, 5.716, -11.857], [2.034, 1.99, -11.642], [6.753, 7.953, -11.664], [4.497, 11.751, -11.606], [7.589, 11.481, -11.283], [3.392, 5.619, -10.967], [6.308, 2.844, -9.769], [2.216, 8.755, -9.741], [8.317, 4.513, -9.497], [4.24, 10.372, -9.424], [0.125, 10.331, -9.249], [1.979, 2.959, -9.21], [6.348, 8.918, -9.225], [4.193, 4.267, -9.087], [6.27, 1.558, -7.422], [2.069, 7.458, -7.42], [0.028, 5.885, -7.342], [4.227, 11.813, -7.318], [6.267, 7.334, -7.27], [2.087, 1.409, -7.238], [8.302, 0.051, -7.233], [4.122, 5.967, -7.217], [2.087, 2.952, -5.218], [2.087, 8.855, -5.218], [6.262, 2.952, -5.218], [6.262, 8.855, -5.218], [0.0, 10.331, -5.218], [0.0, 4.428, -5.218], [4.174, 10.331, -5.218], [4.174, 4.428, -5.218], [4.174, 5.904, -3.131], [4.174, 0.0, -3.131], [0.0, 5.904, -3.131], [0.0, 0.0, -3.131], [2.087, 1.476, -3.131], [2.087, 7.38, -3.131], [6.262, 1.476, -3.131], [6.262, 7.38, -3.131], [6.262, 8.855, -1.044], [6.262, 2.952, -1.044], [2.087, 8.855, -1.044], [2.087, 2.952, -1.044], [4.174, 4.428, -1.044], [4.174, 10.331, -1.044], [0.0, 4.428, -1.044], [0.0, 10.331, -1.044], [0.0, 0.0, 1.044], [0.0, 5.904, 1.044], [4.174, 0.0, 1.044], [4.174, 5.904, 1.044], [6.262, 7.38, 1.044], [6.262, 1.476, 1.044], [2.087, 7.38, 1.044], [2.087, 1.476, 1.044], [2.087, 2.952, 3.131], [2.087, 8.855, 3.131], [6.262, 2.952, 3.131], [6.262, 8.855, 3.131], [0.0, 10.331, 3.131], [0.0, 4.428, 3.131], [4.174, 10.331, 3.131], [4.174, 4.428, 3.131], [4.174, 5.904, 5.218], [4.174, 0.0, 5.218], [0.0, 5.904, 5.218], [0.0, 0.0, 5.218], [2.087, 1.476, 5.218], [2.087, 7.38, 5.218], [6.262, 1.476, 5.218], [6.262, 7.38, 5.218], [8.328, 10.269, 7.244], [0.007, 4.408, 7.262], [2.108, 8.858, 7.29], [6.241, 2.973, 7.289], [4.175, 10.339, 7.314], [4.169, 4.449, 7.338], [2.105, 2.935, 7.349], [6.218, 8.816, 7.354], [8.352, 0.042, 9.222], [8.322, 5.984, 9.256], [2.116, 7.368, 9.377], [6.257, 1.47, 9.353], [4.196, 11.774, 9.436], [2.101, 1.443, 9.448], [4.15, 5.839, 9.502], [6.213, 7.385, 9.512], [8.338, 10.374, 11.243], [8.337, 4.409, 11.202], [2.128, 9.023, 11.298], [6.194, 3.003, 11.384], [3.946, 4.184, 11.498], [4.319, 10.356, 11.571], [1.81, 2.644, 11.755], [6.444, 8.676, 11.783], [0.8, 11.654, 13.235], [0.346, 5.577, 13.378], [1.447, 8.209, 13.711], [4.247, 11.775, 13.852], [6.544, 2.425, 13.89], [4.241, 4.854, 13.939], [4.377, 8.282, 14.207], [0.536, 2.398, 14.312], [7.095, 7.668, 14.33], [6.896, 9.853, 14.843], [6.842, 0.388, 14.948], [6.812, 4.452, 15.015], [2.35, 10.188, 15.034], [2.36, 6.478, 15.043], [2.626, 2.466, 15.538], [4.948, 2.402, 15.59], [5.0, 10.292, 15.996], [5.084, 6.385, 15.975], [0.712, 8.381, 16.092], [0.869, 4.496, 16.044], [0.877, 0.387, 16.067], [7.52, 2.427, 16.746], [3.362, 4.432, 16.73], [3.342, 0.468, 16.758], [7.558, 6.395, 16.819], [3.351, 8.347, 16.867], [7.545, 10.355, 16.96], [5.896, 4.395, 17.594], [1.682, 2.458, 17.689], [1.714, 6.405, 17.694], [1.719, 10.306, 17.718], [5.874, 0.548, 17.641], [5.873, 8.314, 17.661], [4.244, 10.327, 18.571], [4.241, 2.457, 18.483], [4.236, 6.37, 18.558], [0.051, 0.515, 18.579], [0.047, 4.413, 18.546], [0.035, 8.356, 18.625], [6.736, 10.346, 19.477], [6.744, 2.457, 19.403], [6.745, 6.367, 19.433], [2.592, 0.486, 19.4], [2.586, 4.43, 19.396], [2.591, 8.35, 19.435], [0.915, 10.335, 20.319], [0.916, 2.465, 20.303], [0.922, 6.374, 20.295], [5.086, 0.5, 20.269], [5.086, 4.412, 20.277], [5.104, 8.35, 20.277], [3.431, 10.33, 21.167], [3.43, 2.46, 21.152], [3.43, 6.381, 21.174], [7.598, 0.495, 21.168], [7.611, 4.421, 21.148], [7.602, 8.358, 21.176], [5.936, 10.325, 22.048], [5.947, 2.46, 22.016], [5.939, 6.377, 22.055], [1.76, 0.495, 22.053], [1.782, 4.424, 22.048], [1.772, 8.357, 22.057], [0.106, 10.32, 22.917], [0.127, 2.469, 22.878], [0.124, 6.384, 22.886], [4.274, 0.503, 22.851], [4.27, 4.415, 22.954], [4.286, 8.345, 22.86], [2.621, 10.349, 23.755], [2.624, 2.45, 23.797], [2.622, 6.39, 23.838], [6.812, 0.489, 23.779], [6.822, 4.422, 23.744], [6.794, 8.354, 23.784]]}, "structure_relaxed_in_r2scan": {"lattice_angstrom": [[8.349, 0.0, 0.0], [0.0, 11.807, 0.0], [2.26, -1.573, 40.259]], "species": ["Ta", "Ta", "Ta", "Rh", "Rh", "Rh", "Rh", "Rh", "Rh", "Rh", "Rh", "Rh", "Ta", "Ta", "Ta", "Rh", "Rh", "Rh", "Rh", "Rh", "Rh", "Rh", "P", "P", "P", "P", "Rh", "Rh", "In", "P", "P", "In", "In", "In", "In", "In", "P", "P", "P", "In", "In", "P", "P", "P", "In", "In", "P", "P", "In", "In", "In", "In", "In", "In", "P", "P", "P", "P", "In", "In", "In", "In", "P", "P", "P", "P", "In", "In", "In", "In", "P", "P", "P", "P", "In", "In", "In", "In", "P", "P", "P", "P", "In", "In", "In", "In", "P", "P", "P", "P", "In", "In", "In", "In", "P", "P", "P", "P", "P", "P", "In", "In", "P", "P", "In", "In", "In", "In", "P", "P", "In", "P", "In", "P", "P", "P", "In", "In", "P", "P", "In", "In", "In", "In", "P", "In", "P", "In", "In", "Rh", "Rh", "P", "Rh", "Rh", "Rh", "Rh", "P", "Rh", "Rh", "Rh", "Ta", "Ta", "Ta", "Rh", "Rh", "Rh", "Rh", "Rh", "Rh", "Ta", "Rh", "Rh", "Rh", "Ta", "Ta", "Rh", "Rh", "Rh", "Rh", "Rh", "Rh", "Rh", "Rh", "Rh", "Ta", "Ta", "Ta", "Rh", "Rh", "Rh", "Rh", "Rh", "Rh", "Rh", "Rh", "Rh", "Ta", "Ta", "Ta", "Rh", "Rh", "Rh", "Rh", "Rh", "Rh", "Rh", "Rh", "Rh", "Ta", "Ta", "Ta", "Rh", "Rh", "Rh", "Rh", "Rh", "Rh"], "cartesian_positions_angstrom": [[7.057, 2.041, -15.647], [7.096, 5.993, -15.632], [7.038, 9.917, -15.624], [2.898, 3.998, -15.634], [2.878, 0.096, -15.601], [2.863, 7.941, -15.503], [1.168, 9.986, -14.83], [5.465, 7.95, -14.792], [5.436, 4.009, -14.801], [1.273, 2.056, -14.753], [1.229, 5.95, -14.69], [5.393, 0.09, -14.696], [3.729, 5.934, -14.09], [3.731, 9.96, -14.027], [3.781, 1.952, -13.909], [7.849, 0.15, -13.897], [7.925, 3.96, -13.81], [8.08, 8.015, -13.528], [2.068, 0.001, -12.955], [2.356, 3.95, -12.988], [6.132, 9.892, -12.986], [6.184, 5.994, -12.957], [0.149, 2.093, -12.699], [1.356, 9.621, -12.607], [5.009, 3.953, -12.565], [4.711, 7.962, -12.568], [6.197, 1.973, -12.372], [2.454, 7.666, -12.326], [0.398, 5.673, -11.862], [2.034, 1.992, -11.618], [6.716, 7.959, -11.654], [4.508, 11.739, -11.655], [7.595, 11.456, -11.3], [3.391, 5.588, -10.974], [6.324, 2.844, -9.788], [2.217, 8.771, -9.756], [8.329, 4.524, -9.497], [4.244, 10.382, -9.436], [0.117, 10.322, -9.256], [1.986, 2.968, -9.189], [6.335, 8.921, -9.206], [4.21, 4.262, -9.078], [6.27, 1.561, -7.425], [2.075, 7.467, -7.423], [0.04, 5.891, -7.338], [4.233, 11.81, -7.317], [6.27, 7.33, -7.26], [2.087, 1.404, -7.232], [8.298, 0.048, -7.236], [4.121, 5.97, -7.217], [2.087, 2.952, -5.218], [2.087, 8.855, -5.218], [6.262, 2.952, -5.218], [6.262, 8.855, -5.218], [0.0, 10.331, -5.218], [0.0, 4.428, -5.218], [4.174, 10.331, -5.218], [4.174, 4.428, -5.218], [4.174, 5.904, -3.131], [4.174, 0.0, -3.131], [0.0, 5.904, -3.131], [0.0, 0.0, -3.131], [2.087, 1.476, -3.131], [2.087, 7.38, -3.131], [6.262, 1.476, -3.131], [6.262, 7.38, -3.131], [6.262, 8.855, -1.044], [6.262, 2.952, -1.044], [2.087, 8.855, -1.044], [2.087, 2.952, -1.044], [4.174, 4.428, -1.044], [4.174, 10.331, -1.044], [0.0, 4.428, -1.044], [0.0, 10.331, -1.044], [0.0, 0.0, 1.044], [0.0, 5.904, 1.044], [4.174, 0.0, 1.044], [4.174, 5.904, 1.044], [6.262, 7.38, 1.044], [6.262, 1.476, 1.044], [2.087, 7.38, 1.044], [2.087, 1.476, 1.044], [2.087, 2.952, 3.131], [2.087, 8.855, 3.131], [6.262, 2.952, 3.131], [6.262, 8.855, 3.131], [0.0, 10.331, 3.131], [0.0, 4.428, 3.131], [4.174, 10.331, 3.131], [4.174, 4.428, 3.131], [4.174, 5.904, 5.218], [4.174, 0.0, 5.218], [0.0, 5.904, 5.218], [0.0, 0.0, 5.218], [2.087, 1.476, 5.218], [2.087, 7.38, 5.218], [6.262, 1.476, 5.218], [6.262, 7.38, 5.218], [8.325, 10.273, 7.247], [0.01, 4.421, 7.265], [2.107, 8.863, 7.288], [6.243, 2.984, 7.285], [4.174, 10.341, 7.302], [4.17, 4.459, 7.339], [2.109, 2.945, 7.347], [6.218, 8.817, 7.358], [8.356, 0.054, 9.216], [8.333, 6.0, 9.26], [2.127, 7.384, 9.377], [6.258, 1.482, 9.342], [4.188, 11.805, 9.395], [2.09, 1.472, 9.445], [4.161, 5.849, 9.508], [6.22, 7.401, 9.522], [8.342, 10.396, 11.256], [8.302, 4.448, 11.218], [2.127, 9.057, 11.281], [6.176, 3.013, 11.37], [3.929, 4.194, 11.503], [4.332, 10.395, 11.533], [1.757, 2.67, 11.77], [6.43, 8.701, 11.804], [0.801, 11.694, 13.239], [0.318, 5.597, 13.414], [1.496, 8.218, 13.71], [4.247, 11.729, 13.838], [6.535, 2.404, 13.85], [4.29, 4.883, 13.91], [4.366, 8.286, 14.227], [0.501, 2.39, 14.357], [7.057, 7.704, 14.37], [6.916, 9.872, 14.856], [6.825, 0.384, 14.982], [6.81, 4.422, 15.044], [2.359, 10.189, 15.048], [2.387, 6.478, 15.04], [2.643, 2.45, 15.546], [4.972, 2.406, 15.657], [5.024, 10.281, 16.0], [5.087, 6.352, 15.99], [0.756, 8.336, 16.114], [0.872, 4.485, 16.062], [0.9, 0.389, 16.077], [7.536, 2.418, 16.776], [3.363, 4.415, 16.748], [3.358, 0.47, 16.783], [7.537, 6.392, 16.81], [3.361, 8.337, 16.875], [7.553, 10.342, 16.948], [5.901, 4.382, 17.645], [1.712, 2.45, 17.706], [1.715, 6.387, 17.682], [1.716, 10.301, 17.72], [5.883, 0.524, 17.678], [5.873, 8.311, 17.704], [4.244, 10.325, 18.574], [4.243, 2.457, 18.509], [4.242, 6.378, 18.553], [0.061, 0.502, 18.585], [0.055, 4.407, 18.555], [0.045, 8.346, 18.623], [6.74, 10.328, 19.473], [6.753, 2.451, 19.427], [6.747, 6.362, 19.448], [2.592, 0.47, 19.413], [2.589, 4.43, 19.407], [2.59, 8.344, 19.432], [0.912, 10.33, 20.319], [0.916, 2.461, 20.301], [0.92, 6.366, 20.296], [5.089, 0.487, 20.284], [5.087, 4.409, 20.298], [5.102, 8.344, 20.289], [3.428, 10.318, 21.171], [3.432, 2.457, 21.156], [3.431, 6.381, 21.168], [7.602, 0.484, 21.172], [7.609, 4.414, 21.147], [7.602, 8.348, 21.177], [5.942, 10.326, 22.048], [5.949, 2.449, 22.021], [5.936, 6.373, 22.064], [1.759, 0.488, 22.049], [1.785, 4.419, 22.044], [1.766, 8.347, 22.042], [0.104, 10.316, 22.913], [0.118, 2.461, 22.877], [0.12, 6.375, 22.885], [4.283, 0.489, 22.837], [4.263, 4.398, 22.942], [4.282, 8.349, 22.864], [2.626, 10.35, 23.775], [2.627, 2.438, 23.806], [2.624, 6.39, 23.832], [6.801, 0.478, 23.79], [6.82, 4.416, 23.745], [6.788, 8.339, 23.775]]}}], "notes_on_the_results": {"notes": ["the search could add or remove atoms at the chemical potentials given, as if from a reservoir, and the interface energy includes what that gained; had the two crystals been their only source, with pure elements left over, the same cells would give 0.77 J/m², or less if those elements reacted in turn"]}, "run_times": ["structure search with the learned potential PET-MAD, 2 runs (151 to 197 atoms): 606 to 1,073 s each on 16 vCPUs (AMD EPYC, Intel Xeon).", "r²SCAN relaxation in our DFT code (197 atoms): 312 s on 16 vCPUs (AMD EPYC).", "r²SCAN single point in our DFT code (197 atoms): 242 s on 60 vCPUs (AMD EPYC)."]}